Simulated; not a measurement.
{"formula": "MoO3", "space_group": "Pnma", "property": "relaxed structure and ground state", "method": {"name": "revPBE+D3", "program": "dft", "in_general": "The crystal is relaxed with density functional theory in a plane-wave PAW code, using revPBE+D3, with spin. That is revPBE, a GGA functional, with the D3(BJ) correction for dispersion forces. DFT starts from a learned potential's guess (PET-MAD or PET-OMat) where that lies near the starting structure, and from the starting structure too where the guess goes far. A few collinear magnetic orders are tried wherever a moment survives, and the relaxation keeps the starting symmetry unless such an order lowers it. All this is at 0 K, for perfectly ordered crystals, without zero-point energy, spin–orbit coupling or a Hubbard U."}, "caution": "Some of these results are doubtful; see the notes after them.", "values": {"volume_Å3_per_atom": 12.8, "density_g_per_cm3": 4.67, "formation_energy_eV_per_atom": -1.823, "band_gap_eV": 2.05, "least_direct_gap_eV": 2.85, "magnetic_order": "none"}, "structure": {"cell": {"a": 14.138, "b": 3.674, "c": 3.943}, "sites": [["Mo", "4c", 0.1066, 0.25, 0.0818], ["O", "4c", 0.0897, 0.25, 0.5214], ["O", "4c", 0.2249, 0.25, 0.0424], ["O", "4c", 0.4319, 0.25, 0.5007]], "relaxed_in": "revPBE+D3", "starting_structure": "a measured one from the Crystallography Open Database", "before_relaxation": {"space_group": "Pnma", "cell": {"a": 13.86, "b": 3.697, "c": 3.962}, "sites": [["Mo", "4c", 0.1013, 0.25, 0.085], ["O", "4c", 0.0881, 0.25, 0.5211], ["O", "4c", 0.2212, 0.25, 0.0348], ["O", "4c", 0.4361, 0.25, 0.5019]]}}, "measured": ["Measured at an unlisted temperature: a = 13.860 Å, b = 3.697 Å and c = 3.962 Å (Sitepu, Powder Diffraction, 2009; COD 9014987). The relaxed volume is 0.9% larger. In the measured cell, the relaxed fractional coordinates put every atom within 0.08 Å of its measured place."], "notes_on_the_results": {"notes": ["Relaxed MoO₃: space group Pnma, 16 atoms in the primitive cell, 12.80 Å³ per atom, 4.67 g/cm³", "Neighbours: Mo has 6 O (4 at 1.68 to 1.94, 1 at 2.22 and 1 at 2.49 Å) [MoO₆ octahedron, uneven bonds, angles 73 to 105°]. O1 has 2 Mo at 1.75 and 2.22 Å (166° apart). O2 has 1 Mo at 1.68 Å. O3 has 3 Mo (2 at 1.94 and 1 at 2.49 Å, the nearest two 142° apart). The shortest Mo–Mo distance is 3.59 Å.", "The strongest bonds, judged by their lengths, form layers, and the shortest contact between those is O–O at 2.79 Å.", "Formation energy: −1.823 eV per atom, from bcc Mo (space group Im-3m) and O₂ molecules.", "D3's coefficients for Mo aren't steady in this crystal. As its lengths go from 85% to 102%, their change moves D3's energy by 142 meV per atom, by the program s-dftd3. In our tests of HSE06+D3, crystals in which it moved by over 8 meV per atom typically came out 2% larger in volume than in r²SCAN+rVV10, and others 3% smaller. So this cell and its energy may be false.", "Magnetism: no moments survive from a start with parallel spins.", "Band gap (revPBE+D3): 2.05 eV, indirect, from the zone-boundary point k = (0, 0.5, 0.5) to Γ. The least direct gap is 2.85 eV, at Γ. Here k is in the reciprocal axes of the conventional cell."], "on_the_method": {"caveats": ["D3's coefficients for Mo aren't steady in this crystal. As its lengths go from 85% to 102%, their change moves D3's energy by 142 meV per atom, by the program s-dftd3. In our tests of HSE06+D3, crystals in which it moved by over 8 meV per atom typically came out 2% larger in volume than in r²SCAN+rVV10, and others 3% smaller. So this cell and its energy may be false.", "D3's coefficients change steeply with this crystal's size, which may have given it a false cell, energy, modulus or magnetic order."]}}, "run_times": {"this_calculation": ["revPBE+D3 single point (16 atoms, 50 k-points, spin-polarised): 13 s on 4 vCPUs (AMD EPYC).", "revPBE+D3 relaxation, unconverged (16 atoms, 50 k-points, 30 steps): 77 s on 4 vCPUs (AMD EPYC).", "revPBE+D3 relaxation (16 atoms, 50 k-points, 6 steps): 31 s on 4 vCPUs (AMD EPYC).", "revPBE+D3 relaxation (16 atoms, 196 k-points, 2 steps): 5 s on 16 vCPUs (AMD EPYC).", "revPBE+D3 single point with band energies, 2 runs (16 atoms, 50 k-points): 4 s (bands at 8 k-points) and 9 s (bands at 67 k-points) on 4 vCPUs (AMD EPYC).", "s-dftd3, D3 dispersion energies at several volumes (16 atoms): 1 s on 4 vCPUs (AMD EPYC).", "Together these used 10 vCPU-minutes."]}}